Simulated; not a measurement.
{"series": "Capture at the (+2/+1) level of Si_In in bixbyite In₂O₃, alone and with a neighbouring defect", "what_changes": "the neighbour", "about": "These values are gathered from the members' own records, and the series may have further members that aren't given here. A pair of members is compared in the methods that have both. The methods disagree on it if two put it in opposite orders, each by more than any stated margin, and it's otherwise too close to tell if one is within that margin. Signs are counted likewise. A percentage is null where the mean size is within the margin. Agreement between methods doesn't show that they're right.", "quantities": [{"quantity": "the level above the valence band, in eV", "methods_and_checks": ["DFT, in supercells of 120 to 224 sites, with the screened hybrid HSE06, r²SCAN with 1/ε∞ of exact exchange (DD-r²SCAN), the middle-range hybrid HISS and plain r²SCAN. Each has its own band edges and its own curves, along the line between the two charges' minima. A small v is a vacancy. HSE06's levels passed their lab check, missing 55 measured ones, mostly in Si, Ge and GaN, by 0.13 eV on average (10% of the gap), while HISS's and r²SCAN's failed it. HSE06's differences within a host missed by 0.14 eV, nearly their own mean size, its only three in oxides were about 0.4 eV too shallow, and no gate oxide or silicon nitride was checked."], "members": [{"member": "Si_In–v_In", "note": "It lies on site 2 of In's 2 kinds (6 O at a mean 2.19 Å in the crystal) and site 2 of In's 2 kinds (6 O at a mean 2.19 Å in the crystal). Its own record has further notes."}, {"member": "N_O–Si_In", "note": "It lies on site 2 of In's 2 kinds (6 O at a mean 2.19 Å in the crystal). +1 is never the stable charge. Its own record has further notes.", "HSE06": 1.91, "DD-r²SCAN": 2.16, "HISS": 2.37, "r²SCAN": 0.9}, {"member": "Si_In–O_i", "note": "It lies on site 2 of In's 2 kinds (6 O at a mean 2.19 Å in the crystal). Its own record has further notes.", "HSE06": 0.72, "r²SCAN": 0.04}, {"member": "Mg_In–Si_In", "note": "It lies on site 1 of In's 2 kinds (6 O at a mean 2.18 Å in the crystal) and site 2 of In's 2 kinds (6 O at a mean 2.19 Å in the crystal). Its own record has further notes. It's outside the gap in r²SCAN. The search for starts, in HSE06 or r²SCAN, met a state well under its own lowest Mg_In–Si_In(+2), at this charge or another, in which the host had rearranged further or another defect had formed. That state wasn't taken as a start. The search for starts, in HSE06 or r²SCAN, met a state well under its own lowest Mg_In–Si_In(+1), at this charge or another, in which the host had rearranged further or another defect had formed. That state wasn't taken as a start.", "HSE06": 0.52, "DD-r²SCAN": 1.04, "r²SCAN": -0.12}, {"member": "Si_In–Zn_In", "note": "It lies on site 2 of In's 2 kinds (6 O at a mean 2.19 Å in the crystal) and site 2 of In's 2 kinds (6 O at a mean 2.19 Å in the crystal). Its own record has further notes. It's outside the gap in r²SCAN. The search for starts, in HSE06 or r²SCAN, met a state well under its own lowest Si_In–Zn_In(+2), at this charge or another, in which the host had rearranged further or another defect had formed. That state wasn't taken as a start.", "HSE06": 0.39, "DD-r²SCAN": 1.0, "HISS": 0.95, "r²SCAN": -0.16}, {"member": "Ga_In–Si_In", "note": "It lies on site 2 of In's 2 kinds (6 O at a mean 2.19 Å in the crystal) and site 2 of In's 2 kinds (6 O at a mean 2.19 Å in the crystal). Its own record has further notes. The search for starts, in HSE06 or r²SCAN, met a state well under its own lowest Ga_In–Si_In(+2), at this charge or another, in which the host had rearranged further or another defect had formed. That state wasn't taken as a start.", "HSE06": 0.7, "DD-r²SCAN": 1.27, "HISS": 1.22, "r²SCAN": 0.06}]}, {"quantity": "the mean of the two charges' relaxation energies, in eV", "methods_and_checks": ["DFT, in supercells of 120 to 224 sites, with the screened hybrid HSE06, r²SCAN with 1/ε∞ of exact exchange (DD-r²SCAN), the middle-range hybrid HISS and plain r²SCAN. Each has its own band edges and its own curves, along the line between the two charges' minima. A small v is a vacancy. These missed their lab check: 20 in HSE06, mostly in GaN, were too large by 0.17 eV on average (53% of their mean), as an offset and not a factor, though changes within a host were good to 28%."], "members": [{"member": "Si_In–v_In", "note": "It lies on site 2 of In's 2 kinds (6 O at a mean 2.19 Å in the crystal) and site 2 of In's 2 kinds (6 O at a mean 2.19 Å in the crystal). Its own record has further notes. r²SCAN's rests on an extended curve. In HSE06, DD-r²SCAN and r²SCAN Si_In–v_In(+1) changes its electronic state on the way to the conduction band, probably as its remaining hole hops to the carrier's atom.", "HSE06": 1.01, "DD-r²SCAN": 1.16, "HISS": 1.28, "r²SCAN": 0.55}, {"member": "N_O–Si_In", "note": "It lies on site 2 of In's 2 kinds (6 O at a mean 2.19 Å in the crystal). +1 is never the stable charge. Its own record has further notes. HSE06's, DD-r²SCAN's, HISS's and r²SCAN's rest on an extended curve."}, {"member": "Si_In–O_i", "note": "It lies on site 2 of In's 2 kinds (6 O at a mean 2.19 Å in the crystal). Its own record has further notes. r²SCAN's rests on an extended curve.", "HSE06": 1.23, "r²SCAN": 0.87}, {"member": "Mg_In–Si_In", "note": "It lies on site 1 of In's 2 kinds (6 O at a mean 2.18 Å in the crystal) and site 2 of In's 2 kinds (6 O at a mean 2.19 Å in the crystal). Its own record has further notes. HSE06's and r²SCAN's rest on an extended curve.", "HSE06": 1.17, "r²SCAN": 0.75}, {"member": "Si_In–Zn_In", "note": "It lies on site 2 of In's 2 kinds (6 O at a mean 2.19 Å in the crystal) and site 2 of In's 2 kinds (6 O at a mean 2.19 Å in the crystal). Its own record has further notes. HSE06's and r²SCAN's rest on an extended curve.", "HSE06": 1.02, "DD-r²SCAN": 1.17, "HISS": 1.28}, {"member": "Ga_In–Si_In", "note": "It lies on site 2 of In's 2 kinds (6 O at a mean 2.19 Å in the crystal) and site 2 of In's 2 kinds (6 O at a mean 2.19 Å in the crystal). Its own record has further notes. r²SCAN's rests on an extended curve.", "HSE06": 1.27, "DD-r²SCAN": 1.29, "HISS": 1.4, "r²SCAN": 1.01}]}, {"quantity": "the classical barrier to capturing an electron, in eV, where the level is in the gap and the curves give one under 2.5", "methods_and_checks": ["DFT, in supercells of 120 to 224 sites, with the screened hybrid HSE06, r²SCAN with 1/ε∞ of exact exchange (DD-r²SCAN), the middle-range hybrid HISS and plain r²SCAN. Each has its own band edges and its own curves, along the line between the two charges' minima. A small v is a vacancy. These missed their lab check: half of 16 in HSE06 were 0.12 to 2.3 eV where the measured activation energy is under 0.09, so a high one doesn't show that the real capture is slow."], "members": [{"member": "Si_In–v_In", "note": "It lies on site 2 of In's 2 kinds (6 O at a mean 2.19 Å in the crystal) and site 2 of In's 2 kinds (6 O at a mean 2.19 Å in the crystal). Its own record has further notes. DD-r²SCAN's rests on an extended curve. In HSE06, DD-r²SCAN and r²SCAN Si_In–v_In(+1) changes its electronic state on the way to the conduction band, probably as its remaining hole hops to the carrier's atom."}, {"member": "N_O–Si_In", "note": "It lies on site 2 of In's 2 kinds (6 O at a mean 2.19 Å in the crystal). +1 is never the stable charge. Its own record has further notes. HSE06's, DD-r²SCAN's, HISS's and r²SCAN's rest on an extended curve."}, {"member": "Si_In–O_i", "note": "It lies on site 2 of In's 2 kinds (6 O at a mean 2.19 Å in the crystal). Its own record has further notes.", "HSE06": 0.04, "r²SCAN": 0.08}, {"member": "Mg_In–Si_In", "note": "It lies on site 1 of In's 2 kinds (6 O at a mean 2.18 Å in the crystal) and site 2 of In's 2 kinds (6 O at a mean 2.19 Å in the crystal). Its own record has further notes. HSE06's and DD-r²SCAN's rest on an extended curve."}, {"member": "Si_In–Zn_In", "note": "It lies on site 2 of In's 2 kinds (6 O at a mean 2.19 Å in the crystal) and site 2 of In's 2 kinds (6 O at a mean 2.19 Å in the crystal). Its own record has further notes. HSE06's, DD-r²SCAN's and HISS's rest on an extended curve."}, {"member": "Ga_In–Si_In", "note": "It lies on site 2 of In's 2 kinds (6 O at a mean 2.19 Å in the crystal) and site 2 of In's 2 kinds (6 O at a mean 2.19 Å in the crystal). Its own record has further notes. r²SCAN's rests on an extended curve.", "HSE06": 0.02, "r²SCAN": 0.03}]}, {"quantity": "the classical barrier to capturing a hole, in eV, where the level is in the gap and the curves give one under 2.5", "methods_and_checks": ["DFT, in supercells of 120 to 224 sites, with the screened hybrid HSE06, r²SCAN with 1/ε∞ of exact exchange (DD-r²SCAN), the middle-range hybrid HISS and plain r²SCAN. Each has its own band edges and its own curves, along the line between the two charges' minima. A small v is a vacancy. These missed their lab check: half of 16 in HSE06 were 0.12 to 2.3 eV where the measured activation energy is under 0.09, so a high one doesn't show that the real capture is slow."], "members": [{"member": "Si_In–v_In", "note": "It lies on site 2 of In's 2 kinds (6 O at a mean 2.19 Å in the crystal) and site 2 of In's 2 kinds (6 O at a mean 2.19 Å in the crystal). Its own record has further notes. HSE06's and DD-r²SCAN's rest on an extended curve.", "HSE06": 0.03, "DD-r²SCAN": 0.01, "HISS": 0.0}, {"member": "N_O–Si_In", "note": "It lies on site 2 of In's 2 kinds (6 O at a mean 2.19 Å in the crystal). +1 is never the stable charge. Its own record has further notes.", "DD-r²SCAN": 0.09}, {"member": "Si_In–O_i", "note": "It lies on site 2 of In's 2 kinds (6 O at a mean 2.19 Å in the crystal). Its own record has further notes. r²SCAN's rests on an extended curve.", "HSE06": 0.04}, {"member": "Mg_In–Si_In", "note": "It lies on site 1 of In's 2 kinds (6 O at a mean 2.18 Å in the crystal) and site 2 of In's 2 kinds (6 O at a mean 2.19 Å in the crystal). Its own record has further notes.", "HSE06": 0.09, "DD-r²SCAN": 0.0}, {"member": "Si_In–Zn_In", "note": "It lies on site 2 of In's 2 kinds (6 O at a mean 2.19 Å in the crystal) and site 2 of In's 2 kinds (6 O at a mean 2.19 Å in the crystal). Its own record has further notes.", "DD-r²SCAN": 0.0, "HISS": 0.02}, {"member": "Ga_In–Si_In", "note": "It lies on site 2 of In's 2 kinds (6 O at a mean 2.19 Å in the crystal) and site 2 of In's 2 kinds (6 O at a mean 2.19 Å in the crystal). Its own record has further notes. HSE06's and r²SCAN's rest on an extended curve.", "DD-r²SCAN": 0.0, "HISS": 0.0}]}]}